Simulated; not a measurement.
{"formula": "PuRu2", "space_group": "Fd-3m", "property": "relaxed structure and formation energy", "method": {"name": "r²SCAN", "program": "dft", "known_error": "On compounds of Pa to Cm in our tests, with or without rVV10, it missed over 50 measured formation enthalpies by 0.07 to 0.08 eV per atom and 147 volumes by 2.2% on average."}, "notes": ["A learned potential took the relaxation's first steps, and DFT finished it. No distortion of lower symmetry was looked for, except any that an order of spins or orbitals brings, so the crystal may be unstable against one.", "The values with spin–orbit coupling rest on a further run, with no atom moved and the spins started along c. All the others leave it out. With Pa to Cm we haven't tested the coupling's effect on the formation energy against measurement, and it can differ much between functionals and between programs.", "The hull is built from a list of measured and predicted phases of these elements, in the same method. Most of those were relaxed by a learned potential and then loosely by DFT, which in a few left the potential's cell as it was.", "In our tests the cohesive energies of 22 transition metals missed by 0.4 eV per atom on average, and a compound carries its elements' errors in proportion.", "In our tests the cohesive energies of Th to Cm missed by up to 1 eV per atom.", "The density takes Pu's mass number as 244.", "The states at the Fermi level are averaged over about 0.1 eV.", "A real form can lie above another if it is made at high pressure or temperature. DFT can also misrank two forms, as r²SCAN puts rutile above anatase, and hcp Co above bcc.", "A partly filled 5f shell has several states in r²SCAN, and a calculation can end in one that is up to 0.1 eV per atom above the lowest, with another gap and another ranking of the magnetic orders. In our tests, r²SCAN's volumes for metals with moments on plutonium ran from 6% too small to 10% too large.", "The moments on plutonium are the spins alone, without the orbital moment, which opposes the spin and is usually as large or larger. The real moments on plutonium, and their order, may be quite different, and in many such metals they vanish. With five 5f electrons plutonium's real moment is about 1 μB at most, and with six it is zero, so a larger spin here doesn't mean a larger real moment.", "Plutonium has no stable isotope, so this crystal is radioactive.", "DFT can miss strong correlation in the 5f bands of plutonium, so the real states at the Fermi level may be quite different.", "The magnetic orders were compared without spin–orbit coupling, which is strong on Ru, and can change which is lowest.", "r²SCAN can give a metal moments that are too large, or that the real one lacks, and can choose the wrong order."], "caution": "Some of these results are doubtful; see the notes after them.", "values": {"formation_energy_eV_per_atom": -0.202, "energy_above_hull_meV_per_atom": 15, "cohesive_energy_eV_per_atom": 5.48, "band_gap_eV": 0.0, "states_at_fermi_level_per_eV_per_atom": 1.45, "unenhanced_sommerfeld_coefficient_mJ_per_K2_per_mol_of_atoms": 3.42, "density_g_per_cm3": 13.88, "volume_Å3_per_atom": 17.8, "magnetic_order": "ferrimagnetic", "kind_of_order_is_decided_in_this_method": true, "net_moment_μB_per_formula_unit": 3.37, "formation_energy_with_spin_orbit_eV_per_atom": -0.24, "band_gap_with_spin_orbit_eV": 0.0, "states_at_fermi_level_with_spin_orbit_per_eV_per_atom": 1.16, "dimensions_of_bonding": 3, "is_polar": false, "nearest_neighbours_Å": {"Ru–Ru": 2.66, "Pu–Ru": 3.12}, "neighbours": {"Pu": "12 Ru at 3.12 Å and 4 Pu at 3.26 Å", "Ru": "6 Ru at 2.66 Å and 6 Pu at 3.12 Å [icosahedron]"}, "lowest_mixture_of_other_formulas": [{"formula": "Pu4Ru3", "space_group": "C2/m", "share_of_atoms": 0.583, "formation_energy_eV_per_atom": -0.273, "structure_is_by_analogy": true}, {"formula": "Ru", "share_of_atoms": 0.417}], "energy_above_that_mixture_meV_per_atom": -43}, "measured": ["Measured at an unlisted temperature: a = 7.472 Å (Atomnaya Energiya 23, 511, 1967; COD 1522327). The relaxed volume is 2.4% larger.", "Measured: band gap 0 eV (MgCu2 type, metallic, no gap).", "Measured: density 14.06 g/cm³ (Cu2Mg type, Pu-rich, X-ray density).", "Measured: volume 17.38 Å³/atom (diffraction)."], "structure": {"origin_choice": 2, "cell": {"a": 7.531}, "sites": [["Pu", "8a", 0.125, 0.125, 0.125], ["Ru", "16d", 0.5, 0.5, 0.5]], "relaxed_in": "r²SCAN", "before_relaxation": {"source": "a measured one from the Crystallography Open Database", "space_group": "Fd-3m", "origin_choice": 2, "cell": {"a": 7.472}, "sites": [["Pu", "8a", 0.125, 0.125, 0.125], ["Ru", "16d", 0.5, 0.5, 0.5]]}}, "notes_on_the_results": {"notes": ["The formation energy is relative to distorted δ-Pu (not its usual form, antiferromagnetic in r²SCAN, unlike the real metal) and hcp Ru.", "The crystal lies 15 meV per atom above another structure of this formula, one built by analogy with a form of SmRu₂, in space group P6_3/mmc. That structure has a formation energy of −0.218 eV per atom and 17.7 Å³ per atom, and is listed with 12 atoms in its primitive cell. On its own mesh of k-points, that structure's gap is zero in r²SCAN.", "The relaxed crystal is itself among the listed phases, and the Materials Project or the COD lists a sample in its space group.", "Spin–orbit coupling's change in the states at the Fermi level is so large that it may come from a sharp peak in the density of states, and is then unreliable."]}, "run_times": {"relaxation_and_ground_state": ["r²SCAN single point, 8 runs (spin-polarised): from 11 s (6 atoms, 5×5×5 k-mesh) to 39 s (6 atoms, 1,024 k-points) on 4 vCPUs (AMD EPYC), summing to 3.2 min.", "r²SCAN single point, 3 runs (spin-polarised): from 16 s (12 atoms, 216 k-points, light settings) to 2.0 min (12 atoms, 500 k-points) on 16 vCPUs (AMD EPYC), summing to 3.0 min.", "r²SCAN relaxation (6 atoms, 7×7×7 k-mesh, spin-polarised, 5 steps): 52 s on 4 vCPUs (AMD EPYC).", "r²SCAN relaxation, 2 runs (12 atoms, spin-polarised): 85 s (196 k-points, 7 steps) and 2.1 min (500 k-points, 5 steps) on 16 vCPUs (AMD EPYC).", "r²SCAN single point with band energies (6 atoms, 1,024 k-points, bands at 83 k-points, spin-polarised): 46 s on 4 vCPUs (AMD EPYC).", "r²SCAN single point with density of states (6 atoms, 6×6×6 k-mesh, 12×12×12 k-mesh for the density of states, spin-polarised): 21 s on 4 vCPUs (AMD EPYC).", "r²SCAN+SOC single point with density of states (6 atoms, 6×6×6 k-mesh, 12×12×12 k-mesh for the density of states): 79 s on 16 vCPUs (AMD EPYC).", "Together these used 2.4 vCPU-hours."]}}